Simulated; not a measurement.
{"formula": "Ba2NiF6", "space_group": "I4/mmm", "property": "band gap", "method": {"name": "HSE06, without phonons or spin–orbit coupling", "program": "dft", "known_error": "In our tests on 44 magnetic insulators of 3d metals, HSE06 missed the measured gap, mostly an edge of absorption, by 0.7 eV on average, and was usually too wide."}, "notes": ["Whether the gap is direct is judged in the zone of the magnetic cell, which is twice as large as the crystal's primitive cell and folds its bands.", "Excitations within a partly filled d shell can absorb light far below this gap.", "The remaining notes are on the crystal's structure and ground state.", "A real form can lie above another if it is made at high pressure or temperature. DFT can also misrank two forms, as r²SCAN puts rutile above anatase, and hcp Co above bcc.", "r²SCAN+U can choose the wrong magnetic order, or give one to a crystal that really has none."], "values": {"band_gap_eV": 6.22, "gap_type": "indirect", "least_direct_gap_eV": 6.26, "sizes_of_the_largest_moments_within_atomic_spheres_μB": {"Ni": 1.73}}, "measured": ["Measured: ordered moment 1.9 μB (tetragonal, for Ni, 4.2 K)."], "structure": {"cell": {"a": 4.075, "c": 16.151}, "sites": [["Ba", "4e", 0, 0, 0.3499], ["Ni", "2a", 0, 0, 0], ["F", "4c", 0, 0.5, 0], ["F", "4d", 0, 0.5, 0.25], ["F", "4e", 0, 0, 0.1201]], "relaxed_in": "r²SCAN+U (U = 2.4 eV on Ni)", "starting_structure": "a calculated one from the Materials Project"}, "ground_state": {"method": "r²SCAN+U", "program": "dft", "energy_above_hull_meV_per_atom": 6, "band_gap_eV": 5.02, "magnetic_order": "antiferromagnetic"}, "notes_on_the_results": {"notes": ["The remaining notes are on the crystal's structure and ground state.", "The crystal lies 6 meV per atom above another structure of this formula, one from our own calculations in space group P-3m1."]}, "run_times": {"this_property": ["HSE06 single point with band energies (18 atoms, 24 k-points, bands at 3 k-points, spin-polarised): 31 s on 16 vCPUs (AMD EPYC)."]}}